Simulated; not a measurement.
{"formula": "Ba2SrAl2Sn2", "space_group": "Immm", "property": "optical response and colour of a metal", "method": {"name": "r²SCAN", "program": "dft", "known_error": "In our tests on 21 metals, its reflectance near 633 nm missed the measured one by 4 percentage points in the median, but by 19 to 28 in copper, TiN and AuAl₂, and in an earlier test by 38 in VN."}, "notes": ["The spectrum is that of independent particles, without local fields or spin–orbit coupling. The free electrons' damping isn't calculated, but taken as 0.1 eV. The transitions between bands are smeared by 0.1 eV, and their lifetimes, which would smooth peaks and dips, are left out.", "A reflectance is a flat surface's at normal incidence, and the colour is that of its mirror reflection in daylight. They and ε are means over polarisations. The film is free-standing and has that mean ε, and the sunlight is AM1.5G. The sphere is far smaller than the wavelength, and a value for a range is a mean over photon energy.", "The lowest plasmon is taken as the first energy at which ε₁ rises through zero with an ε₂ under 2, or under 5 if that zero is sharp. The strongest peak of energy loss can lie far higher. Over 8 eV ε₁ often grazes zero, so the plasmon can be many eV wide, and another zero could have counted. Its energy hasn't been tested against measurement."], "structure": {"cell": {"a": 4.579, "b": 5.137, "c": 20.676}, "sites": [["Ba", "4i", 0, 0, 0.1818], ["Sr", "2b", 0, 0.5, 0.5], ["Al", "4j", 0.5, 0, 0.4394], ["Sn", "4i", 0, 0, 0.3664]], "relaxed_in": "r²SCAN", "starting_structure": "a calculated one from the Open Quantum Materials Database"}, "values": {"unscreened_plasma_energy_of_free_electrons_eV": 2.04, "least_unscreened_plasma_energy_over_polarisations_eV": 0.74, "polarisation_of_plasmon_and_onset": "along a", "lowest_plasmon_eV": 10.5, "interband_onset_eV": 0.37, "reflectance_percent": {"450 nm": 46, "550 nm": 44, "633 nm": 44, "650 nm": 44}, "permittivity_at_633_nm": {"ε1": 8.1, "ε2": 16}, "interband_ε2": {"0.5 eV": 4.9, "0.75 eV": 7.5, "1 eV": 12, "1.25 eV": 11, "1.5 eV": 12, "2 eV": 15, "3 eV": 13, "5 eV": 4.9}, "colour_CIELAB": {"L*": 72, "a*": 0, "b*": -2, "C*": 2}, "sunlight_absorbed_by_an_opaque_piece_percent": 58, "daylight_through_a_10_nm_film_percent": 28, "width_of_hyperbolic_range_eV": 0.21, "absorption_of_a_small_sphere_in_water_um2_per_um3": {"400 to 700 nm": 13, "700 to 1350 nm": 4.3}, "mean_interband_ε2_from_800_to_2500_nm": 9.9}, "ground_state": {"method": "r²SCAN", "program": "dft", "energy_above_hull_meV_per_atom": 19, "magnetic_order": "none"}, "notes_on_the_results": {"notes": ["The free electrons' plasma energy is 2.04 eV (2.8 along a, 2.1 along b and 0.7 along c). The plasmon is given for light polarised along a, where the crystal conducts best. That polarisation's ε₁ first rises through zero at 0.60 eV, but with an ε₂ of 5.9 that is too damped to count as a plasmon. The lowest zero that is sharp, or has little loss, is the plasmon at 10.50 eV.", "Up to 8 eV, the mean ε₂ of the transitions between bands has a local peak of 16 at 1.9 eV. For light polarised along a, the ε₂ of the transitions between bands first reaches 1 at 0.37 eV. A clear window, in which it stays under 1 just above the plasmon, is looked for only where the plasmon lies under 5 eV.", "At 633 nm, by axis, ε is 5.9 + 23i along a, 8.8 + 7.9i along b and 9.5 + 16i along c. Depending on the polarisation, it reflects 53% along a, 33% along b and 45% along c, a contrast of 19 points by the unrounded values.", "The absorption of a small sphere of it in water has no strong, clear peak between 0.5 and 5 eV, but rises to 112 μm² per μm³ by 5 eV. The sphere's plasmon needs ε₁ near −3.5 and a small ε₂.", "From 0.3 eV, the lowest energy that is looked at, to 0.51 eV the crystal is hyperbolic: ε₁ is negative for one polarisation and positive for another, and in both larger in size than ε₂. The loss matters least at 0.33 eV, where ε is −45 + 20i along a, −22 + 15i along b and 23 + 7.4i along c. Its upper end is set by the negative ε₁, and just beyond it ε is −6.8 + 7.0i along a."]}, "run_times": {"this_property": ["r²SCAN single point with independent-particle optics (7 atoms, 320 k-points, 160-point k-mesh for the optics, 113 bands, k·p interpolation between the k-points): 84 s on 4 vCPUs (AMD EPYC)."]}}